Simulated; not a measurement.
{"formula": "Fe5Al8", "space_group": "I-43m", "property": "barrier to an atom's migration", "of": {"atom": "Al", "mechanism": "vacancy", "path": "the easiest"}, "method": {"name": "r²SCAN in a supercell, on paths from nudged elastic bands in the learned potential PET-OMat", "program": "The DFT code, with UPET 0.3.1 and ASE 3.30 for the paths", "known_error": "For vacancies in eight pure metals in our tests, plain r²SCAN missed measured barriers by 0.12 eV on average."}, "notes": ["The barrier is the least energy, above the lowest form of one isolated vacancy, at which the hops that were found join into an endless path. The energy to make the vacancy, its binding to other defects, and zero-point motion are left out.", "The supercell has 52 atoms and repeats every 8.8 Å, with the crystal's lattice held. The vacancy is neutral, since the crystal is a metal.", "The potential's own figures and the hops' lengths come from structures that the learned potential PET-OMat relaxed and DFT didn't. The potential was trained on PBE.", "Only hops between Al's own sites were tried, though in an alloy a path through another element's may be lower.", "PET-OMat takes no spins as input, and learned mostly from parallel ones.", "An element's sites are numbered in the order in which the structure lists them.", "The search follows a limited number of forms and hops, and can miss a lower path.", "Fixed settings of the search for hops, unless a run says otherwise: BFGS relaxes the defect's forms to 0.015 eV/Å or for 150 steps, whichever comes first. Each hop is first relaxed halfway along, in up to 5 of the roomiest ways past the atoms in between. Only hops that may bear on a barrier, and a few more, get a band, by one of those ways. Another way gets one only if its middle lies below that band's top, so a lower way can be missed. A band starts with 5 to 9 images between its ends, and has springs of 1 eV/Å² and the improved tangent. FIRE moves it to 0.3 eV/Å or for 25 steps, and then, with its top image climbing and looser limits for the others, to 0.04 eV/Å or for 80 steps. A band that passes a resting place is split there. A top image that hasn't settled is then moved on its own, by BFGS. A hop is given up if its ends relax to other places, if over 0.12 eV/Å is left on its top image, or if an atom jumps over 2.2 Å between images. In a larger cell BFGS relaxes each form and saddle to 0.01 eV/Å or for 110 steps, with a saddle kept from moving along its unstable mode, or along its band if none is found. It counts as lost there if its fastest atom's distance to one of its 4 nearest neighbours changes by over 0.3 Å. Any band still running 120 minutes into the search is stopped, and so is any relaxation at 180 minutes.", "Fixed settings of the denser bands in PET-OMat: up to 12 hops that still have no saddle, and may decide the easiest path or the barrier that was asked for, get such bands from two starts, and keep the lower. Those have 7 to 35 images between their ends, whatever number the run has set, and springs of 5 eV/Å². FIRE moves them whole for up to 250 steps, and only then do their top images climb, by BFGS. They are given up 220 minutes into the search, and in this potential the search's other two limits on time are 180 minutes longer than usual.", "Fixed settings of DFT's correction of a hop: it takes up to 10 quasi-Newton steps, which start from the potential's force constants and move no atom over 0.2 Å. They end once the next is predicted to change the energy by under 0.02 eV, or 0.06 after the last that is allowed, and that change is added. A saddle whose first forces reach 0.15 eV/Å (rms) is also tested by a step off it, if any step is left.", "The remaining notes are on the crystal's structure and ground state.", "r²SCAN puts the magnetic metals Cr, Fe and Co too low in energy beside many of their compounds, so one that has been made can seem unstable, most of all where that element is among its competing phases.", "r²SCAN can give a metal moments that are too large, or that the real one lacks, and can choose the wrong order."], "caution": "Some of these results are doubtful; see the notes after them.", "structure": {"cell": {"a": 8.81}, "sites": [["Fe", "8c", 0.1688, 0.1688, 0.1688], ["Fe", "12e", 0.3593, 0, 0], ["Al", "8c", 0.3944, 0.3944, 0.3944], ["Al", "24g", 0.1893, 0.1893, 0.4621]], "relaxed_in": "r²SCAN", "starting_structure": "a calculated one from the Materials Project"}, "values": {"barrier_eV": 0.14, "path_crosses_the_crystal": "in all three directions", "hops_calculated_in_DFT": [{"between": "Al2 and the spread-out form on Al2/Al2/Al2", "atoms_move_by_Å": [2.63, 0.83, 0.82], "saddle_above_the_lowest_form_eV": 0.14}, {"between": "the spread-out form on Al2/Al2/Al2 and the spread-out form on Al2/Al2/Al2", "atoms_move_by_Å": [1.82, 0.83, 0.82, 0.82], "saddle_above_the_lowest_form_eV": 0.14}, {"between": "Al2 and Al2", "length_Å": 2.63, "saddle_above_the_lowest_form_eV": 0.15}, {"between": "Al2 and the spread-out form on Al2/Al2/Al2", "atoms_move_by_Å": [1.82, 0.82], "saddle_above_the_lowest_form_eV": 0.15}], "energy_above_the_lowest_form_eV": {"Al2": 0.0, "the spread-out form on Al2/Al2/Al2": 0.01, "Al1": 0.14}, "neighbours_of_the_atom_that_moves_farthest": {"at_the_limiting_saddle": "3 Fe at 2.42 to 2.49 Å and 6 Al at 2.61 to 3.03 Å", "nearest_other_atom_there": "Fe at 2.93 Å", "nearest_Fe_there_had_they_not_moved": "2.31 to 2.39 Å", "nearest_Fe_when_it_is_on_its_lattice_site": "6 at 2.53 to 2.83 Å"}, "by_the_learned_potential_alone": {"barrier_without_size_correction_eV": 0.1, "energies_along_the_limiting_hop_without_size_correction_eV": [0.03, 0.06, 0.09, 0.1, 0.09, 0.06, 0.03], "limiting_hop_bows_by_Å": 0.0}}, "ground_state": {"method": "r²SCAN", "program": "dft", "energy_above_hull_meV_per_atom": 44, "magnetic_order": "antiferromagnetic"}, "notes_on_the_results": {"notes": ["As the potential relaxes it in this supercell, without DFT, the vacancy is lowest at Al1. It is 0.03 eV higher when spread out, with 2 Al atoms off their sites in place of 3, whose sites span 4.34 Å; and 0.06 eV higher at Al2.", "The potential's figures are counted from its own lowest form, which it puts 0.06 eV below the one that is lowest in r²SCAN.", "The barrier isn't corrected for the strain between the defect and its periodic copies, which is often worth 0.1 eV. The potential's correction, from a cell of 208 atoms (15.3 Å), wasn't applied, since the potential misses r²SCAN's energy for a form or saddle here by over 0.2 eV. With the larger cell's energies, the potential's own barrier would go from 0.10 to 0.04 eV. No elastic band was run there, and its forms and saddles were only relaxed again, so one of them may have turned into another.", "The supercell's net moment is 0.2 μB with the vacancy at rest, and 0.4 at the saddle. Each was started from one pattern of spins, and other states of the spins or orbitals, which weren't searched, could shift the barrier.", "On the potential's vacancy and saddle, r²SCAN found forces of 0.14 eV/Å (rms). Relaxing them in r²SCAN moved atoms by up to 0.36 Å. That took 2 steps for the vacancy and 4 steps for the saddle.", "Of 9 candidate hops, the potential has a finished band for 6. The search dropped 1 of the 9 beforehand, for lying over about 5 eV halfway or for sliding to another resting place. With no correction for the cell's size, it has the limiting hop's top at 0.10 eV. The lowest hops that this calculation left to the potential are one from Al2 to Al1, of 2.63 Å, with its top at 0.12 eV; one from the spread-out form on Al2/Al2/Al2 to Al1, in which 3 atoms move together, by 2.63, 0.83 and 0.82 Å, at 0.13 eV. Those with no finished band include one from Al2 to the spread-out form on Al2/Al2/Al2, in which 2 atoms move, by 0.83 and 0.82 Å, whose roughly relaxed middle lies at 0.09 eV.", "In the supercell the potential has 0.10 eV for the saddle that limits its own easiest path, and on the same structures, with no atom moved, a second potential, MACE-MPA-0, has 0.09 eV."]}, "run_times": {"this_property": ["The learned potential PET-OMat, relaxations and nudged elastic bands for a vacancy's hops, then single points of the smaller cell in MACE-MPA-0 (51 atoms, at least 6 paths, minima and saddles relaxed again with 207 atoms): 3.1 min on 16 vCPUs (AMD EPYC).", "The learned potential PET-OMat, finite-difference Hessian to precondition DFT's steps, 7 runs (51 atoms): 31 to 38 s each on 4 vCPUs (AMD EPYC), summing to 4.0 min.", "r²SCAN single point, 21 runs (51 atoms, 5×5×5 k-mesh, spin-polarised): 54 s to 3.9 min each on 16 vCPUs, summing to 52 min.", "Together these used 15 vCPU-hours."]}}